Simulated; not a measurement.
{"formula": "Ba6AsP2N", "space_group": "P2_1/c", "property": "Bader charges", "method": {"name": "r²SCAN+rVV10, with Bader's analysis of the density", "program": "our DFT code", "known_error": "In our tests on over 100 crystals, our DFT code's and VASP's mean charges of an element differed by 0.01 e in the median, and by about 0.3 e at most, in perchlorates, where our DFT code's match a calculation with all the electrons."}, "notes": ["A Bader charge is not an oxidation state: in a salt it's usually smaller, and in an alloy it also counts how the atoms share the space.", "Our own script averages the atoms' charges, and gives any maximum of the density on a bond between two like atoms of a non-metal or metalloid to those atoms."], "caution": "The crystal's structure or ground state is in some doubt; see the notes after the results.", "structure": {"cell": {"a": 7.65, "b": 8.227, "c": 13.309, "beta": 124.54}, "sites": [["Ba", "4e", 0.1355, 0.067, 0.2702], ["Ba", "4e", 0.2723, 0.6701, 0.0636], ["Ba", "4e", 0.4055, 0.2031, 0.072], ["As", "2a", 0, 0, 0], ["P", "4e", 0.2778, 0.0778, 0.7503], ["N", "2d", 0.5, 0, 0.5]], "relaxed_in": "r²SCAN+rVV10", "starting_structure": "a calculated one from the Alexandria database"}, "values": {"mean_charges_e": {"Ba": 1.25, "As": -1.83, "P": -1.89, "N": -1.88}, "mean_basin_volumes_Å3": {"Ba": 31.3, "As": 44.3, "P": 45.6, "N": 21.5}}, "ground_state": {"method": "r²SCAN+rVV10", "program": "our DFT code", "energy_above_hull_meV_per_atom": 80, "magnetic_order": "none"}, "notes_on_the_results": {"notes": ["The remaining notes are on the crystal's structure and ground state.", "At its size, the gap in r²SCAN+rVV10 is typically 20 to 40% too narrow, by our tests, and can be under half the real one."]}, "run_times": {"this_property": ["Our DFT code, r²SCAN+rVV10 single point with Bader charges (20 atoms, 60 k-points): 27 s on 16 vCPUs (AMD EPYC)."]}}